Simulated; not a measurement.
{"formula": "Lu2Fe2O7", "space_group": "Fd-3m", "property": "optical response and colour of a metal", "method": {"name": "r²SCAN+U (U = 2.5 eV on Fe)", "program": "dft", "known_error": "In our tests on 21 metals, its reflectance near 633 nm missed the measured one by 4 percentage points in the median, but by 19 to 28 in copper, TiN and AuAl₂, and in an earlier test by 38 in VN."}, "notes": ["The spectrum is that of independent particles, without local fields or spin–orbit coupling. The free electrons' damping isn't calculated, but taken as 0.1 eV. The transitions between bands are smeared by 0.1 eV, and their lifetimes, which would smooth peaks and dips, are left out.", "A reflectance is a flat surface's at normal incidence, and the colour is that of its mirror reflection in daylight. They and ε are means over polarisations. The film is free-standing and has that mean ε, and the sunlight is AM1.5G. The sphere is far smaller than the wavelength, and a value for a range is a mean over photon energy. The dip is the lowest clear local minimum from 390 to 750 nm, and its place is only rough.", "These are the figures of the magnetic order that is given, and can change much with that order. The plasma energy and colour can be far off if the moments are false.", "The lowest plasmon is taken as the first energy at which ε₁ rises through zero with an ε₂ under 2, or under 5 if that zero is sharp.", "The remaining notes are on the crystal's structure and ground state.", "r²SCAN+U can choose the wrong magnetic order, or give one to a crystal that really has none."], "caution": "The crystal's structure or ground state is in some doubt; see the notes after the results.", "values": {"unscreened_plasma_energy_of_free_electrons_eV": 2.26, "lowest_plasmon_eV": null, "interband_onset_eV": null, "reflectance_percent": {"450 nm": 21, "550 nm": 15, "633 nm": 15, "650 nm": 16}, "permittivity_at_633_nm": {"ε1": 3.1, "ε2": 2.9}, "dip_in_reflectance": {"wavelength_nm": 570, "reflectance_percent": 15}, "interband_ε2": {"0.5 eV": 7.3, "0.75 eV": 11, "1 eV": 10, "1.25 eV": 6.7, "1.5 eV": 4.2, "2 eV": 2.8, "3 eV": 3.5, "5 eV": 3.2}, "colour_CIELAB": {"L*": 47, "a*": 0, "b*": -10, "C*": 10}, "sunlight_absorbed_by_an_opaque_piece_percent": 73, "daylight_through_a_10_nm_film_percent": 74, "absorption_of_a_small_sphere_in_water_um2_per_um3": {"400 to 700 nm": 12, "700 to 1350 nm": 14}, "mean_interband_ε2_from_800_to_2500_nm": 8.4}, "structure": {"origin_choice": 2, "cell": {"a": 9.914}, "sites": [["Lu", "16c", 0, 0, 0], ["Fe", "16d", 0.5, 0.5, 0.5], ["O", "8a", 0.125, 0.125, 0.125], ["O", "48f", 0.4167, 0.125, 0.125]], "relaxed_in": "r²SCAN+U (U = 2.5 eV on Fe)", "starting_structure": "a guess, made by putting other elements into another crystal's structure, and relaxing or resizing it with learned potentials"}, "ground_state": {"method": "r²SCAN+U", "program": "dft", "energy_above_hull_meV_per_atom": 30, "magnetic_order": "ferromagnetic"}, "notes_on_the_results": {"notes": ["The mean ε₁ first rises through zero at 0.55 eV, but with an ε₂ of 13 that is too damped to count as a plasmon. The mean ε has no plasmon up to 24 eV.", "Up to 8 eV, the mean ε₂ of the transitions between bands has local peaks of 12 at 0.7 eV, 6.6 at 3.3 eV, 3.6 at 4.5 eV and 3.8 at 7.6 eV. It is already over 1 at 0.3 eV, the lowest energy that is looked at, so no onset is given.", "Between 0.5 and 5 eV, a small sphere of it in water absorbs with its most prominent peak at 3.91 eV, where its cross-section for each volume is 42 μm² per μm³ and ε is 1.3 + 3.8i. The sphere's plasmon needs ε₁ near −3.5 and a small ε₂.", "The remaining notes are on the crystal's structure and ground state.", "The Fe ions lie on a symmetry axis and, by a rough count from the net moment, may have their d level partly filled, and no run started from a Jahn–Teller distortion that alternates from ion to ion. So r²SCAN+U could have missed a gap that needs such a distortion, or an order of the orbitals or charges.", "The crystal comes out as a metal with its U, which suits insulators: a U favours moments, and an order of charges or orbitals that would open a gap can be missed."]}, "run_times": {"this_property": ["r²SCAN+U single point with independent-particle optics (22 atoms, 8×8×8 k-mesh, 253 bands, k·p interpolation between the k-points, spin-polarised): 1.7 min on 16 vCPUs (Intel Xeon)."]}}